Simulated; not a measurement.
{"formula": "La6PtAg5", "space_group": "Cmmm", "property": "surface energy and work function", "of": {"face": "(0 0 1)", "termination": "half a plane of Ag, with 3 La at 1.97 Å beneath it as cut"}, "method": {"name": "r²SCAN on a slab", "program": "dft", "known_error": "In our r²SCAN tests, work functions were 0.2 eV too low on average and up to 0.7 (37 faces of 16 crystals), and five elements' mean surface energies within 21% of measurement; compounds' are untested."}, "notes": ["The surface stress is rough: in our test on one face of a metal, it went from 0.8 to 1.9 N/m with the mesh and the thickness.", "The cut leaves half of one plane on each side, and a face that ends in a whole plane can have very different values.", "The cut breaks 28.0 La–Ag (3.19 to 3.41 Å) and 7.0 La–La (3.88 to 4.03 Å) bonds per nm², for the two new faces together.", "The slab is bare and stoichiometric. A learned potential (PET-OMat) chose its cut and starting positions, from which r²SCAN relaxed it. A reconstruction may have been missed, and no other thickness was tried.", "The values leave out spin–orbit coupling."], "values": {"surface_energy_J_per_m2": 0.94, "work_function_eV": 3.5, "tensile_surface_stress_averaged_over_directions_N_per_m": 0.5, "outer_atoms_move_out_from_slab_middle_A": {"Ag": {"least": -0.3, "greatest": 0.06}}}, "structure": {"cell": {"a": 5.321, "b": 16.096, "c": 7.598}, "sites": [["La", "4k", 0, 0, 0.2346], ["La", "8n", 0, 0.3423, 0.2446], ["Pt", "2b", 0.5, 0, 0], ["Ag", "2c", 0.5, 0, 0.5], ["Ag", "4i", 0, 0.1815, 0], ["Ag", "4j", 0, 0.171, 0.5]], "relaxed_in": "r²SCAN", "starting_structure": "a calculated one from the Alexandria database", "slab": {"atoms": 48, "thickness_A": 15.2, "surface_cell": {"a": 5.32, "b": 16.1, "gamma": 90.0}}}, "ground_state": {"method": "r²SCAN", "program": "dft", "energy_above_hull_meV_per_atom": 24, "magnetic_order": "none"}, "notes_on_the_results": {"notes": ["Another cut of this face gives 0.96 J/m², as the mean of its two sides."]}, "run_times": {"this_property": ["The learned potential PET-OMat, first guess at the structure, which DFT may not use (12 atoms): 9 s on 4 vCPUs (AMD EPYC).", "The learned potential PET-OMat, screening and relaxations of candidate slabs, 3 runs (at most 112 atoms): from 34 s (1 face) to 3.9 min (14 faces) on 16 vCPUs (Intel Xeon), summing to 5.4 min.", "r²SCAN relaxation in a fixed cell (24 atoms, 35 k-points, cell with vacuum, 4 steps): 1.8 min on 4 vCPUs (Intel Xeon 6975P-C).", "r²SCAN relaxation in a fixed cell (48 atoms, 15 k-points, cell with vacuum, 3 steps): 61 s on 16 vCPUs (Intel Xeon).", "r²SCAN single point, 2 runs: 2.0 min (12 atoms, 792 k-points) and 3.4 min (24 atoms, 88 k-points, cell with vacuum) on 4 vCPUs.", "r²SCAN single point (48 atoms, 32 k-points, cell with vacuum): 81 s on 16 vCPUs (AMD EPYC).", "r²SCAN single point (12 atoms, 800 k-points): 7 s on one H100 GPU.", "r²SCAN relaxation in a fixed cell, 2 runs (cell with vacuum, 5 steps): 41 s (24 atoms, 49 k-points) and 79 s (48 atoms, 21 k-points) on 16 vCPUs (AMD EPYC).", "r²SCAN single point, 4 runs: from 56 s (24 atoms, 121 k-points, cell with vacuum) to 86 s (48 atoms, 44 k-points, cell with vacuum) on 16 vCPUs, summing to 4.6 min.", "Together these used 4.3 vCPU-hours and 7 s of an H100.", "These runs were for 4 cuts of its faces together."]}}